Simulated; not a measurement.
{"formula": "Cs3Hg2PaSe6", "space_group": "C2/m", "property": "Bader charges", "method": {"name": "r²SCAN+rVV10, with Bader's analysis of the density", "program": "our DFT code", "known_error": "In our tests on over 100 crystals, our DFT code's and VASP's mean charges of an element differed by 0.01 e in the median, and by about 0.3 e at most, in perchlorates, where our DFT code's match a calculation with all the electrons."}, "notes": ["Sites are numbered by element in the order of the structure's list, and are given only where an element's atoms differ by 0.05 e or more.", "A Bader charge is not an oxidation state: in a salt it's usually smaller, and in an alloy it also counts how the atoms share the space.", "Our own script averages the atoms' charges, and gives any maximum of the density on a bond between two like atoms of a non-metal or metalloid to those atoms.", "The values leave out spin–orbit coupling.", "The remaining notes are on the crystal's structure and ground state.", "Few compounds of Pa have been made, so a missing competing phase is likelier than usual.", "The gap in r²SCAN+rVV10 is typically 20 to 30% too narrow, by our tests.", "With spin–orbit coupling a gap in r²SCAN+rVV10 is usually too narrow, so it needn't be nearer the real one than the gap without."], "structure": {"cell": {"a": 6.99, "b": 14.309, "c": 8.362, "beta": 104.03}, "sites": [["Cs", "2a", 0, 0, 0], ["Cs", "4g", 0, 0.3115, 0], ["Hg", "4h", 0, 0.1488, 0.5], ["Pa", "2d", 0, 0.5, 0.5], ["Se", "4i", 0.3234, 0, 0.7467], ["Se", "8j", 0.2474, 0.1467, 0.3286]], "relaxed_in": "r²SCAN+rVV10", "starting_structure": "a calculated one from the Alexandria database"}, "values": {"mean_charges_e": {"Cs": 0.78, "Hg": 0.41, "Pa": 2.19, "Se": -0.89}, "charges_of_unlike_sites_e": {"Se1": -1.02, "Se2": -0.83}, "mean_basin_volumes_Å3": {"Cs": 37.6, "Hg": 27.7, "Pa": 20.4, "Se": 36.2}}, "ground_state": {"method": "r²SCAN+rVV10", "program": "our DFT code", "energy_above_hull_meV_per_atom": 55, "magnetic_order": "none"}, "run_times": {"this_property": ["Our DFT code, r²SCAN+rVV10 single point with Bader charges (12 atoms, 108 k-points): 29 s on 16 vCPUs (Intel Xeon)."]}}